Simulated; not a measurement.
{"formula": "LaPdPt2Si2", "space_group": "P-3m1", "property": "electric field gradients and quadrupole couplings", "method": {"name": "r²SCAN", "program": "our DFT code", "known_error": "These runs use's own PAW data, which differ from the ground state's."}, "notes": ["The gradients are for atoms at rest. Vzz is the tensor's principal value of largest size. A coupling is the size of eQVzz/h, for the isotope's tabulated quadrupole moment Q (Stone, IAEA, INDC(NDS)-0833, 2021).", "Spin–orbit coupling is left out, which can move the gradients at and beside Pt. In our tests it moved some heavy elements' by next to nothing, and Bi's in Bi₂Se₃ by over half.", "We haven't compared a gradient at Pt with measurement, so the known error doesn't cover it."], "caution": "Some of these results are doubtful; see the notes after them.", "structure": {"cell": {"a": 4.211, "c": 7.069}, "sites": [["La", "1a", 0, 0, 0], ["Pd", "1b", 0, 0, 0.5], ["Pt", "2d", "1/3", "2/3", 0.3007], ["Si", "2d", "1/3", "2/3", 0.6718]], "relaxed_in": "r²SCAN", "starting_structure": "a calculated one from the Alexandria database"}, "values": {"sites": {"La": {"Vzz_1e21_V_per_m2": -5.48, "asymmetry": 0.0, "isotope": "139La", "quadrupole_coupling_size_MHz": 27.3, "highest_NQR_line_MHz": 5.85}, "Pd": {"Vzz_1e21_V_per_m2": 1.54, "asymmetry": 0.0, "isotope": "105Pd", "quadrupole_coupling_size_MHz": 24.5, "highest_NQR_line_MHz": 7.35}, "Pt": {"Vzz_1e21_V_per_m2": 8.35, "asymmetry": 0.0, "Vzz_axis": "along c (towards a neighbouring Si)"}, "Si": {"Vzz_1e21_V_per_m2": 3.33, "asymmetry": 0.0}}}, "ground_state": {"method": "r²SCAN", "program": "our DFT code", "energy_above_hull_meV_per_atom": 64, "magnetic_order": "none"}, "notes_on_the_results": {"notes": ["By Löwdin's projections in our DFT code, Pt's d orbitals hold 8.93 electrons, and dxy + dx²−y² − (dxz + dyz)/2 − dz² is −0.06, with z along the axis of Vzz. These counts move charge from anions to cations, so they compare only between sites with like neighbours, and to about 0.03 electron. A positive imbalance makes Vzz more positive, but uneven p orbitals, which aren't counted, often outweigh it.", "The gradient at Pd and Pt is what is left of large parts that cancel. In our repeats of gradients over 0.3 × 10²¹ V/m² that passed our other checks, our DFT code's and VASP's sizes differed by over a quarter at 3 of 36 sites of Pd.", "At La, Pd and Si, a coarser mesh of k-points may change the gradient by up to a quarter, or by 0.04 × 10²¹ V/m² where it is small.", "The remaining notes are on the crystal's structure and ground state.", "Spin–orbit coupling takes the ground state's density of states at the Fermi level from 0.38 to 0.29 per eV per atom."]}, "run_times": {"this_property": ["Our DFT code, r²SCAN single point with electric field gradients (6 atoms, 4,356 k-points): 1.7 min on 4 vCPUs (Intel Xeon).", "Our DFT code, r²SCAN single point with electric field gradients on a coarser k-mesh as a check (6 atoms, 2,025 k-points): 57 s on 4 vCPUs (Intel Xeon).", "Our DFT code, r²SCAN single point (6 atoms, 972 k-points): 23 s on 4 vCPUs (Intel Xeon).", "Together these used 12 vCPU-minutes."]}}